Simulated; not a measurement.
{"formula": "CoS2", "space_group": "Pa-3", "property": "relaxed structure and ground state", "method": {"name": "r²SCAN+rVV10", "program": "dft", "in_general": "The crystal is relaxed with density functional theory in a plane-wave PAW code, using r²SCAN+rVV10, with spin. That is r²SCAN, a meta-GGA functional, with the nonlocal rVV10 term for dispersion forces. DFT starts from a learned potential's guess (PET-MAD or PET-OMat) where that lies near the starting structure, and from the starting structure too where the guess goes far. A few collinear magnetic orders are tried wherever a moment survives, and the relaxation keeps the starting symmetry unless such an order lowers it. All this is at 0 K, for perfectly ordered crystals, without zero-point energy, spin–orbit coupling or a Hubbard U.", "caveats": ["The ground state's runs didn't search the filling of the open d or f shell, so a state of lower energy, perhaps with a gap, may have been missed."]}, "caution": "Some of these results are doubtful; see the notes after them.", "values": {"volume_Å3_per_atom": 13.9, "density_g_per_cm3": 4.9, "formation_energy_eV_per_atom": -0.504, "cohesive_energy_eV_per_atom": 4.22, "band_gap_eV": 0.0, "magnetic_order": "ferromagnetic", "net_spin_moment_μB_per_formula_unit": 1.0, "largest_atomic_spin_moment_μB": 1.04}, "structure": {"cell": {"a": 5.504}, "sites": [["Co", "4a", 0, 0, 0], ["S", "8c", 0.3898, 0.3898, 0.3898]], "relaxed_in": "r²SCAN+rVV10", "starting_structure": "a measured one from the Crystallography Open Database", "before_relaxation": {"space_group": "Pa-3", "cell": {"a": 5.538}, "sites": [["Co", "4a", 0, 0, 0], ["S", "8c", 0.3899, 0.3899, 0.3899]]}}, "measured": ["Measured at an unlisted temperature: a = 5.538 Å (Nowack et al., Acta Crystallographica B, 1991; COD 9007682). The relaxed volume is 1.8% smaller. In the measured cell, the relaxed fractional coordinates put every atom within 0.01 Å of its measured place."], "notes_on_the_results": {"notes": ["Relaxed CoS₂: space group Pa-3, 12 atoms in the primitive cell, 13.90 Å³ per atom, 4.90 g/cm³", "Neighbours: Co has 6 S at 2.31 Å [CoS₆ octahedron, angles 86 to 94°]. S has 1 S at 2.10 Å and 3 Co at 2.31 Å. The shortest Co–Co distance is 3.89 Å.", "Formation energy: −0.504 eV per atom, from ferromagnetic fcc Co (space group Fm-3m, lower in r²SCAN+rVV10 than its usual form) and orthorhombic S₈ (space group Fddd).", "Cohesive energy: 4.22 eV per atom, from free atoms. The elements' own are Co 4.99, S 3.08. The calculated values leave out spin–orbit coupling, which lowers the cohesive energy of this crystal by 0.05 eV per atom, to 4.17. That estimate has only the changes in the elements' own cohesive energies.", "Magnetism: ferromagnetic, with a net moment of 1.00 μB per formula unit (μ₀M = 0.280 T). The moments within atomic spheres, whose radii are about 0.4 of each atom's shortest bond and so grow with it, are Co 1.04 μB.", "This is the lowest state found from 13 collinear starts. On the structure relaxed from parallel spins, rougher runs with fewer k-points give the states these energies in meV per Co, by the share of Co–Co pairs that are opposed: parallel, 0; 1/4 at 3.89 Å and half at 5.50 Å, +57; 1/3 at 3.89 Å and 1/3 at 5.50 Å, +58; 2/3 at 3.89 Å and none at 5.50 Å, +89. With each relaxed and with the full k-points, the best other state of short period lies 73 meV per Co higher. An order that turns over less often, as with two layers up and two down, or unevenly, as with one spin in four, lies closer to parallel spins, at +49 meV per Co with the full k-points, but isn't counted as the best other state. At least one more order whose period is longer than the shortest in its direction lies closer too, and isn't counted either. The list leaves out further states, from +95 up.", "The Co ions lie on a symmetry axis with their d level partly filled, and no run started from a Jahn–Teller distortion that alternates from ion to ion. So r²SCAN+rVV10 could have missed a gap that needs such a distortion, or an order of the orbitals or charges.", "Band gap (r²SCAN+rVV10): none, so it is a metal. The density of states at the Fermi level, averaged over about 0.1 eV, is 0.32 per eV per atom. Its spin polarisation is 100%, in favour of the majority spin. It is a half-metal: the minority spin has a gap of 1.82 eV, with the Fermi level 1.28 eV above the gap's lower edge."]}, "run_times": {"this_calculation": ["r²SCAN+rVV10 single point, 6 runs (12 atoms): from 7 s (250 k-points, light settings) to 27 s (250 k-points, spin-polarised, light settings) on 4 vCPUs (Intel Xeon), summing to 2.0 min.", "r²SCAN+rVV10 single point, 13 runs (spin-polarised): from 9 s (24 atoms, 5×5×5 k-mesh, light settings) to 56 s (24 atoms, 294 k-points) on 16 vCPUs, summing to 5.6 min.", "r²SCAN+rVV10 relaxation, 3 runs (spin-polarised): from 40 s (12 atoms, 250 k-points, 4 steps) to 2.9 min (24 atoms, 144 k-points, 7 steps) on 16 vCPUs (AMD EPYC), summing to 5.3 min.", "r²SCAN+rVV10 single point with band energies, 2 runs (12 atoms, 9×9×9 k-mesh, spin-polarised): 10 s (bands at 18 k-points) and 19 s (bands at 98 k-points) on 16 vCPUs (AMD EPYC).", "Together these used 3.2 vCPU-hours."]}}